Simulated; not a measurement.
{"material": "amorphous SiO₂/largely crystalline HfO₂ with an oxide layer of 75% Sr and 25% Sc", "family": "dipole layers between amorphous silica and largely crystalline hafnia", "design": {"dopant": "Sc", "codopant": "Sr", "share": 75}, "added_cations_1e14_per_cm2": {"Sc": 1.81, "Sr": 5.44}, "method": "Learned potentials made this structure. NEP89 quenched the two films, and PET-MAD relaxed them, and then, with every mass set to 25 u, melted the middle of the stack at 5000 K, held it at 3200 K for 4.5 ps, cooled it to 1400 K in 9 ps and then to 100 K, and relaxed it. r²SCAN at 500 eV (PAW, Γ point, dipole correction) then relaxed it for up to 12 steps, towards 0.12 eV/Å. Atoms tagged 0 stayed where the potentials put them, and those tagged 2 moved as one body. The undoped stacks' and crystalline oxides' values were calculated beforehand in the DFT code, with the same PAW files. A threshold shift is the vacuum step of a blank, which is the same stack with a layer of HfO₂, less this stack's.", "check_against_measurements": "This method missed its check: for six elements, differences between mean shifts were 0.32 V off, where 0.25 was allowed and predicting no change gives 0.44. That supports a large change's direction, and not its size. The other quantities are unchecked. Measured with Sc alone, in other stacks: −0.05 V for a whole film of its oxide, with fixed charge taken out (Adachi et al., ECS Transactions 11(4), 157, 2007). Measured with Sr alone, in other stacks: the most negative of five caps of unknown dose (Kirsch et al., Applied Physics Letters, 2008), whose shifts were 0.25 to 0.6 V in size (Sivasubramani et al., VLSI Symposium 2007).", "limits": "There is no silicon channel, gate metal or fixed charge, and the layer was put at the interface by hand. The potentials have no explicit long-range electrostatics. PET-MAD's energies favour large dipoles more than r²SCAN's do, so it probably exaggerates differences between layers. The slab's free faces can set its gap. The melt's height is fixed by an assumed volume for each oxide, which the added thickness mostly repeats.", "note": "This is one small glass. Its step scatters from glass to glass by 0.6 to 1.2 V, depending on the layer, so only the mean of many is a prediction. A state's shares are as the DFT code divides it among the atoms, and another division would give other shares.", "zero_of_the_shifts": "The blank only adds HfO₂ to HfO₂, which should shift nothing, yet its vacuum step lies 0.26 ± 0.05 V from that of the stack with no layer, for an unknown cause. So the zero of these shifts is unsure by about that much, and those from the blank were mostly more negative than the measured ones.", "threshold_shift_of_all_cells_V": {"mean": -0.955, "standard_error": 0.077, "cells": 127, "mean_from_the_stack_with_no_layer": -0.691}, "r2SCAN": {"vacuum_step_hafnia_less_silica_eV": 0.301, "slab_gap_eV": 3.94, "highest_filled_state_shares": {"Si": 0.02, "O": 0.95, "Hf": 0.02, "Sr": 0.01, "Sc": 0.01}, "lowest_empty_state_shares": {"Si": 0.23, "O": 0.68, "Hf": 0.0, "Sr": 0.08, "Sc": 0.01}, "threshold_shift_V": -1.841, "largest_force_left_eV_per_angstrom": 0.083, "dopants": {"Sc": {"effective_coordination_number": 4.81, "oxygen_bond_angstrom": 2.098, "share_of_its_oxygens_on_Si": 0.3, "share_of_its_oxygens_on_Hf": 0.7}, "Sr": {"effective_coordination_number": 5.08, "oxygen_bond_angstrom": 2.531, "share_of_its_oxygens_on_Si": 0.76, "share_of_its_oxygens_on_Hf": 0.36}}, "Si_O_Si_bridges": 42, "oxygens_on_one_Si": 13, "O_O_bonds": 0}, "structure_from_the_learned_potentials": {"cell_angstrom": [10.5, 10.5, 30.0], "elements": "Si O Si O O O O Si Si Si O Si Si O O O O O Si O O O Si Si O O Si O O Si Si O Si O O O O O Si O O Si O O O O O Si Si O O O O Si Si O O O O O O Si Si O O O O Si O Si O O O Hf Hf O Hf Hf O Hf Hf O O O O O O O O O Hf Hf Hf O O O O O O O Hf Hf Hf Hf O O O O Hf O O O Hf O O Hf O O O O O Hf O O O O O Hf O O O O Hf O Hf Hf Hf Hf O O O O O Hf O O Sr Sr Sr Sr O Sc O Sr O O Sr Sc O O O", "tags": "11111001000011011001110101010110000100111000010100101100000111001011101122211121121121111122211112121112121211111212221211212212111211111211122111111111111111111", "positions_angstrom": [[6.677, 6.841, 10.21], [2.493, 7.174, 13.247], [4.619, 4.577, 15.18], [2.485, 1.056, 13.164], [7.267, 0.425, 10.233], [4.228, 0.771, 6.416], [3.615, 0.023, 8.77], [0.382, 5.408, 10.146], [8.544, 1.323, 6.531], [1.654, 8.799, 7.036], [7.317, 7.693, 6.513], [6.32, 3.353, 6.568], [2.104, 5.991, 12.25], [7.543, 3.372, 10.069], [10.498, 6.438, 8.957], [7.058, 5.602, 11.282], [9.525, 4.925, 10.845], [3.289, 8.769, 6.867], [4.272, 9.977, 7.385], [7.339, 8.094, 10.871], [3.746, 10.08, 14.937], [9.241, 0.538, 14.186], [1.027, 1.058, 6.247], [6.024, 3.046, 9.621], [3.034, 5.487, 8.432], [5.467, 2.038, 10.811], [7.544, 6.204, 7.155], [0.996, 6.567, 11.144], [8.376, 9.32, 8.396], [6.391, 0.816, 11.536], [8.073, 4.338, 11.249], [3.107, 3.1, 7.542], [0.102, 6.146, 7.377], [7.594, 2.522, 5.983], [7.888, 10.376, 6.116], [10.082, 1.865, 12.2], [9.104, 5.886, 6.848], [1.35, 9.315, 8.577], [2.511, 0.621, 14.725], [9.824, 0.066, 10.236], [1.421, 4.612, 12.658], [2.081, 4.222, 8.077], [1.308, 1.248, 7.852], [0.946, 4.78, 7.07], [2.177, 1.953, 5.469], [5.429, 3.372, 16.008], [8.712, 1.345, 8.176], [8.79, 2.03, 13.354], [7.343, 9.203, 7.116], [6.665, 4.953, 6.575], [3.34, 4.043, 14.395], [1.139, 9.95, 5.989], [5.417, 10.299, 12.248], [4.054, 5.594, 9.755], [8.544, 0.18, 9.3], [5.803, 9.532, 7.508], [6.145, 2.661, 8.046], [0.892, 7.412, 6.727], [7.179, 6.339, 8.734], [8.219, 3.626, 12.686], [1.252, 4.118, 9.543], [0.261, 0.598, 11.432], [2.012, 0.276, 8.964], [4.918, 3.121, 5.731], [3.321, 5.519, 11.204], [10.025, 1.533, 5.887], [1.705, 0.715, 10.534], [10.362, 9.896, 14.089], [4.939, 4.235, 9.726], [3.613, 2.255, 6.242], [5.028, 6.881, 9.9], [8.866, 2.831, 14.843], [2.107, 9.618, 22.682], [9.113, 7.947, 23.813], [0.374, 5.51, 22.204], [5.584, 9.614, 18.683], [9.057, 2.626, 21.722], [8.88, 7.27, 15.977], [9.123, 4.52, 22.71], [3.985, 5.598, 18.288], [5.714, 7.872, 20.054], [7.364, 6.702, 23.94], [5.406, 4.2, 18.606], [7.459, 1.249, 21.509], [5.612, 1.554, 23.387], [1.217, 10.054, 14.956], [7.643, 5.712, 16.54], [7.578, 8.722, 19.962], [3.903, 1.425, 17.722], [5.549, 1.715, 19.67], [3.854, 0.219, 23.22], [7.356, 0.218, 23.231], [5.611, 7.955, 23.806], [1.98, 1.729, 19.637], [3.866, 3.566, 21.202], [0.183, 3.548, 17.281], [2.426, 4.248, 18.235], [3.866, 9.141, 24.523], [0.461, 1.03, 17.577], [9.114, 1.55, 23.403], [0.626, 5.383, 18.136], [2.009, 2.31, 17.632], [4.006, 0.225, 19.464], [3.874, 5.513, 22.203], [3.816, 6.249, 20.25], [2.113, 1.554, 23.385], [7.307, 6.224, 20.276], [2.102, 7.048, 22.006], [7.239, 5.172, 18.429], [3.799, 0.993, 21.38], [8.936, 0.464, 18.756], [5.706, 6.789, 18.371], [2.136, 2.628, 21.571], [5.624, 4.527, 22.7], [2.279, 6.928, 18.204], [0.353, 0.216, 23.23], [5.604, 7.047, 22.0], [3.864, 6.7, 23.943], [0.617, 6.214, 20.184], [0.359, 9.136, 24.531], [9.217, 5.582, 18.796], [0.414, 0.185, 19.443], [7.353, 9.14, 24.531], [3.955, 8.832, 20.472], [2.123, 4.524, 22.701], [0.364, 6.696, 23.95], [7.404, 3.688, 21.058], [7.379, 5.511, 22.202], [0.338, 3.572, 21.153], [7.091, 0.92, 16.914], [7.366, 1.318, 12.774], [5.613, 9.62, 22.671], [5.813, 2.34, 17.733], [7.468, 8.765, 16.137], [9.18, 7.403, 19.892], [7.561, 9.636, 18.028], [5.704, 2.572, 21.531], [2.11, 7.95, 23.811], [8.781, 6.077, 14.26], [2.198, 9.721, 18.961], [0.139, 1.02, 21.331], [9.117, 7.044, 22.005], [9.107, 9.614, 22.685], [2.162, 7.867, 20.034], [9.777, 8.459, 14.451], [0.22, 8.77, 20.185], [2.422, 7.75, 15.75], [3.368, 3.085, 12.256], [0.807, 4.085, 14.851], [9.167, 7.387, 12.261], [4.059, 5.745, 16.238], [9.103, 1.98, 17.206], [0.299, 6.315, 16.386], [6.244, 10.367, 14.763], [5.775, 5.112, 14.171], [0.355, 9.819, 12.465], [3.256, 9.383, 12.285], [7.58, 4.631, 14.725], [7.753, 3.233, 17.998], [2.17, 1.907, 15.646], [9.103, 8.107, 17.946]]}, "structure_after_r2SCAN": {"cell_angstrom": [10.5, 10.5, 30.0], "elements": "Si O Si O O O O Si Si Si O Si Si O O O O O Si O O O Si Si O O Si O O Si Si O Si O O O O O Si O O Si O O O O O Si Si O O O O Si Si O O O O O O Si Si O O O O Si O Si O O O Hf Hf O Hf Hf O Hf Hf O O O O O O O O O Hf Hf Hf O O O O O O O Hf Hf Hf Hf O O O O Hf O O O Hf O O Hf O O O O O Hf O O O O O Hf O O O O Hf O Hf Hf Hf Hf O O O O O Hf O O Sr Sr Sr Sr O Sc O Sr O O Sr Sc O O O", "tags": "11111001000011011001110101010110000100111000010100101100000111001011101122211121121121111122211112121112121211111212221211212212111211111211122111111111111111111", "positions_angstrom": [[6.68, 6.83, 10.212], [2.566, 7.04, 13.215], [4.722, 4.428, 14.883], [2.508, 0.84, 12.948], [7.238, 0.425, 10.169], [4.228, 0.771, 6.416], [3.615, 0.023, 8.77], [0.425, 5.402, 10.15], [8.544, 1.323, 6.531], [1.654, 8.799, 7.036], [7.317, 7.693, 6.513], [6.32, 3.353, 6.568], [2.158, 5.894, 12.195], [7.623, 3.416, 9.973], [10.498, 6.438, 8.957], [7.079, 5.581, 11.252], [9.558, 4.962, 10.855], [3.289, 8.769, 6.867], [4.272, 9.977, 7.385], [7.338, 8.092, 10.852], [3.825, 9.89, 14.702], [9.33, 0.41, 14.129], [1.027, 1.058, 6.247], [6.089, 3.078, 9.608], [3.034, 5.487, 8.432], [5.546, 2.095, 10.818], [7.544, 6.204, 7.155], [1.103, 6.572, 11.084], [8.376, 9.32, 8.396], [6.412, 0.81, 11.498], [8.113, 4.331, 11.216], [3.107, 3.1, 7.542], [0.102, 6.146, 7.377], [7.594, 2.522, 5.983], [7.888, 10.376, 6.116], [10.173, 1.806, 12.19], [9.104, 5.886, 6.848], [1.35, 9.315, 8.577], [2.606, 0.451, 14.515], [9.826, 0.068, 10.226], [1.389, 4.524, 12.458], [2.081, 4.222, 8.077], [1.308, 1.248, 7.852], [0.946, 4.78, 7.07], [2.177, 1.953, 5.469], [5.564, 3.204, 15.672], [8.712, 1.345, 8.176], [8.863, 1.906, 13.294], [7.343, 9.203, 7.116], [6.665, 4.953, 6.575], [3.445, 3.918, 14.068], [1.139, 9.95, 5.989], [5.416, 10.284, 12.146], [4.09, 5.585, 9.726], [8.544, 0.18, 9.3], [5.803, 9.532, 7.508], [6.145, 2.661, 8.046], [0.892, 7.412, 6.727], [7.179, 6.339, 8.734], [8.234, 3.494, 12.576], [1.259, 4.093, 9.527], [0.314, 0.536, 11.411], [2.012, 0.276, 8.964], [4.918, 3.121, 5.731], [3.38, 5.437, 11.165], [10.025, 1.533, 5.887], [1.71, 0.744, 10.492], [10.443, 9.759, 13.997], [5.004, 4.261, 9.647], [3.613, 2.255, 6.242], [5.029, 6.898, 9.896], [8.979, 2.725, 14.733], [2.324, 9.335, 22.371], [9.33, 7.664, 23.501], [0.591, 5.227, 21.892], [5.76, 9.352, 18.386], [9.274, 2.348, 21.412], [9.021, 7.057, 15.792], [9.339, 4.238, 22.398], [4.169, 5.359, 18.001], [5.894, 7.621, 19.767], [7.58, 6.419, 23.629], [5.568, 3.953, 18.313], [7.662, 0.985, 21.204], [5.828, 1.271, 23.075], [1.312, 9.921, 14.827], [7.77, 5.52, 16.318], [7.764, 8.485, 19.686], [4.093, 1.172, 17.394], [5.752, 1.458, 19.339], [4.071, -0.064, 22.908], [7.572, -0.065, 22.919], [5.827, 7.672, 23.494], [2.214, 1.43, 19.347], [4.08, 3.303, 20.879], [0.348, 3.31, 17.074], [2.617, 4.005, 17.964], [4.082, 8.858, 24.211], [0.67, 0.792, 17.28], [9.33, 1.268, 23.091], [0.814, 5.15, 17.888], [2.2, 2.088, 17.385], [4.192, -0.025, 19.157], [4.09, 5.23, 21.891], [4.028, 6.011, 19.953], [2.329, 1.272, 23.073], [7.503, 5.988, 19.989], [2.319, 6.765, 21.694], [7.409, 4.929, 18.193], [4.029, 0.738, 21.075], [9.134, 0.284, 18.501], [5.89, 6.537, 18.087], [2.358, 2.357, 21.283], [5.841, 4.244, 22.388], [2.449, 6.673, 17.947], [0.569, -0.066, 22.918], [5.821, 6.764, 21.688], [4.08, 6.417, 23.632], [0.809, 5.954, 19.893], [0.576, 8.854, 24.219], [9.39, 5.428, 18.466], [0.616, -0.076, 19.131], [7.57, 8.856, 24.22], [4.14, 8.598, 20.189], [2.34, 4.242, 22.39], [0.581, 6.413, 23.638], [7.622, 3.424, 20.715], [7.595, 5.228, 21.891], [0.558, 3.303, 20.827], [7.262, 0.701, 16.646], [7.45, 1.18, 12.723], [5.829, 9.336, 22.359], [5.968, 2.134, 17.422], [7.58, 8.518, 15.939], [9.373, 7.194, 19.611], [7.746, 9.446, 17.788], [5.916, 2.294, 21.225], [2.326, 7.667, 23.5], [8.865, 5.933, 14.036], [2.398, 9.444, 18.613], [0.361, 0.754, 21.022], [9.333, 6.76, 21.693], [9.324, 9.331, 22.374], [2.36, 7.621, 19.761], [9.89, 8.312, 14.329], [0.434, 8.525, 19.919], [2.519, 7.651, 15.659], [3.28, 2.902, 12.006], [0.895, 3.942, 14.676], [9.232, 7.358, 12.151], [4.164, 5.552, 15.973], [9.282, 1.768, 16.945], [0.457, 6.08, 16.142], [6.313, 10.112, 14.63], [5.87, 5.048, 13.92], [0.379, 9.705, 12.363], [3.368, 9.17, 12.171], [7.633, 4.492, 14.542], [7.912, 3.014, 17.7], [2.346, 1.781, 15.38], [9.353, 7.998, 17.683]]}, "run_times": ["melt and quench of 2 cells with the learned potential PET-MAD, 64 runs (161 atoms): 1,983 to 5,101 s each on 4 vCPUs (AMD EPYC, Intel Xeon).", "r²SCAN relaxation, 127 runs (161 atoms): 94 to 748 s each on 16 vCPUs (AMD EPYC, Intel Xeon).", "HSE06 single point, 4 runs (161 atoms): 388 to 964 s each on 16 vCPUs (AMD EPYC, Intel Xeon)."]}